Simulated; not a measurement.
{"formula": "HoFe6Ga6", "space_group": "Immm", "property": "Bader charges", "method": {"name": "r²SCAN, with Bader's analysis of the density", "program": "our DFT code", "known_error": "In our tests on ten compounds of lanthanides with 4f in the core, our DFT code's charge on the lanthanide was 0.03 to 0.08 e higher than VASP's, and no other element's differed by more."}, "notes": ["Sites are numbered by element in the order of the structure's list, and are given only where an element's atoms differ by 0.05 e or more.", "A Bader charge is not an oxidation state: in a salt it's usually smaller, and in an alloy it also counts how the atoms share the space.", "Our own script averages the atoms' charges, and gives any maximum of the density on a bond between two like atoms of a non-metal or metalloid to those atoms.", "Electrons between the atoms, as in an electride, count as an atom's unless the density has a maximum there.", "The remaining notes are on the crystal's structure and ground state.", "Ho is calculated as trivalent, with its 4f electrons held in the core, so their moment and levels are left out. Its PAW file is pslibrary's, regenerated with an added f projector that was set by agreement with VASP.", "r²SCAN can give a metal moments that are too large, or that the real one lacks, and can choose the wrong order."], "values": {"mean_charges_e": {"Ho": 1.51, "Fe": -0.09, "Ga": -0.16}, "charges_of_unlike_sites_e": {"Ga1": -0.15, "Ga2": -0.08, "Ga3": -0.25}, "mean_basin_volumes_Å3": {"Ho": 15.1, "Fe": 12.7, "Ga": 15.4}}, "structure": {"cell": {"a": 5.003, "b": 8.536, "c": 8.606}, "sites": [["Ho", "2a", 0, 0, 0], ["Fe", "4h", 0, 0.258, 0.5], ["Fe", "8k", 0.25, 0.25, 0.25], ["Ga", "4g", 0, 0.3332, 0], ["Ga", "4i", 0, 0, 0.3453], ["Ga", "4j", 0.5, 0, 0.1869]], "relaxed_in": "r²SCAN", "starting_structure": "a calculated one from the Materials Project"}, "ground_state": {"method": "r²SCAN", "program": "our DFT code", "energy_above_hull_meV_per_atom": 0, "magnetic_order_without_4f_moments": "ferromagnetic"}, "run_times": {"this_property": ["Our DFT code, r²SCAN single point with Bader charges (13 atoms, 576 k-points, spin-polarised): 76 s on 16 vCPUs (AMD EPYC)."]}}